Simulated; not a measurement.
{"material": "amorphous SiO₂/largely crystalline HfO₂ with an oxide layer of 75% Sr and 25% Sc", "family": "dipole layers between amorphous silica and largely crystalline hafnia", "design": {"dopant": "Sc", "codopant": "Sr", "share": 75}, "added_cations_1e14_per_cm2": {"Sc": 1.81, "Sr": 5.44}, "method": "Learned potentials made this structure. NEP89 quenched the two films, and PET-MAD relaxed them, and then, with every mass set to 25 u, melted the middle of the stack at 5000 K, held it at 3200 K for 4.5 ps, cooled it to 1400 K in 9 ps and then to 100 K, and relaxed it. r²SCAN at 500 eV (PAW, Γ point, dipole correction) then relaxed it for up to 12 steps, towards 0.12 eV/Å. Atoms tagged 0 stayed where the potentials put them, and those tagged 2 moved as one body. The undoped stacks' and crystalline oxides' values were calculated beforehand in the DFT code, with the same PAW files. A threshold shift is the vacuum step of a blank, which is the same stack with a layer of HfO₂, less this stack's.", "check_against_measurements": "This method missed its check: for six elements, differences between mean shifts were 0.32 V off, where 0.25 was allowed and predicting no change gives 0.44. That supports a large change's direction, and not its size. The other quantities are unchecked. Measured with Sc alone, in other stacks: −0.05 V for a whole film of its oxide, with fixed charge taken out (Adachi et al., ECS Transactions 11(4), 157, 2007). Measured with Sr alone, in other stacks: the most negative of five caps of unknown dose (Kirsch et al., Applied Physics Letters, 2008), whose shifts were 0.25 to 0.6 V in size (Sivasubramani et al., VLSI Symposium 2007).", "limits": "There is no silicon channel, gate metal or fixed charge, and the layer was put at the interface by hand. The potentials have no explicit long-range electrostatics. PET-MAD's energies favour large dipoles more than r²SCAN's do, so it probably exaggerates differences between layers. The slab's free faces can set its gap. The melt's height is fixed by an assumed volume for each oxide, which the added thickness mostly repeats.", "note": "This is one small glass. Its step scatters from glass to glass by 0.6 to 1.2 V, depending on the layer, so only the mean of many is a prediction. A state's shares are as the DFT code divides it among the atoms, and another division would give other shares.", "zero_of_the_shifts": "The blank only adds HfO₂ to HfO₂, which should shift nothing, yet its vacuum step lies 0.26 ± 0.05 V from that of the stack with no layer, for an unknown cause. So the zero of these shifts is unsure by about that much, and those from the blank were mostly more negative than the measured ones.", "threshold_shift_of_all_cells_V": {"mean": -0.955, "standard_error": 0.077, "cells": 127, "mean_from_the_stack_with_no_layer": -0.691}, "r2SCAN": {"vacuum_step_hafnia_less_silica_eV": -1.087, "slab_gap_eV": 3.649, "highest_filled_state_shares": {"Si": 0.0, "O": 0.91, "Hf": 0.0, "Sc": 0.0, "Sr": 0.08}, "lowest_empty_state_shares": {"Si": 0.0, "O": 0.4, "Hf": 0.59, "Sc": 0.0, "Sr": 0.01}, "threshold_shift_V": -1.315, "largest_force_left_eV_per_angstrom": 0.761, "dopants": {"Sc": {"effective_coordination_number": 5.03, "oxygen_bond_angstrom": 2.089, "share_of_its_oxygens_on_Si": 0.4, "share_of_its_oxygens_on_Hf": 0.6}, "Sr": {"effective_coordination_number": 5.66, "oxygen_bond_angstrom": 2.559, "share_of_its_oxygens_on_Si": 0.54, "share_of_its_oxygens_on_Hf": 0.46}}, "Si_O_Si_bridges": 44, "oxygens_on_one_Si": 8, "O_O_bonds": 0}, "structure_from_the_learned_potentials": {"cell_angstrom": [10.5, 10.5, 29.0], "elements": "Si O O O O O Si Si Si O O Si O O O O Si O Si O O Si Si O O O Si O O Si O O Si Si O Si O Si O O Si Si Si O O O O O Si O O O O O O O O O Si O O O Si O Si O Si O O O Si O Hf Hf Hf O O O O O O O O O O O O Hf Hf Hf O O Hf Hf Hf O Hf Hf O Hf Hf O O O O O Hf O O O Hf Hf O Hf O O O Hf O Hf O O O O O O O O Hf O O O O O O Hf Hf Hf O Hf O O O O Sc Sr O O Sr Sr O O Sr O O Sr Sc Sr O O O", "tags": "11100010111010010101100000010100011110001100100101010010101101101001010122221122211221111112112221212121112211112111221221111222221221212221112211111111111111111", "positions_angstrom": [[9.901, 6.42, 10.937], [9.157, 6.736, 12.357], [3.15, 1.734, 13.226], [1.648, 9.165, 5.711], [3.771, 7.743, 5.334], [7.476, 1.032, 5.974], [6.257, 4.486, 12.488], [8.667, 5.42, 8.388], [4.836, 6.912, 13.259], [9.3, 9.366, 12.239], [4.431, 2.225, 11.123], [5.131, 8.196, 6.12], [7.943, 9.53, 9.834], [7.151, 5.95, 8.268], [3.136, 3.356, 7.277], [4.631, 8.187, 12.301], [9.757, 3.975, 6.365], [7.404, 4.664, 13.602], [4.71, 3.02, 7.249], [6.808, 1.341, 10.224], [1.919, 4.238, 9.5], [0.182, 9.459, 6.327], [2.316, 7.725, 6.03], [6.136, 0.165, 7.997], [9.752, 8.157, 5.99], [8.655, 4.036, 7.554], [6.038, 0.501, 6.437], [1.367, 0.217, 13.679], [9.465, 2.635, 5.56], [1.386, 4.185, 11.057], [4.958, 1.707, 6.311], [1.26, 6.576, 5.611], [10.224, 6.617, 6.175], [2.873, 0.054, 13.091], [0.262, 2.727, 14.766], [5.751, 2.568, 10.254], [10.042, 7.898, 10.222], [5.891, 5.716, 7.279], [1.317, 1.88, 8.578], [0.708, 3.971, 7.082], [6.581, 10.383, 9.529], [3.82, 2.963, 12.418], [0.189, 0.71, 8.737], [9.818, 6.382, 7.747], [8.409, 8.163, 14.442], [0.458, 9.828, 7.903], [9.933, 0.17, 5.612], [6.546, 3.762, 11.044], [9.016, 1.282, 6.328], [9.047, 5.426, 9.971], [6.062, 6.858, 6.105], [10.288, 0.168, 10.226], [9.345, 1.273, 7.948], [4.539, 5.926, 8.17], [3.538, 7.804, 9.964], [2.402, 7.455, 7.64], [0.506, 7.793, 13.898], [9.585, 5.311, 5.437], [9.382, 9.332, 10.594], [2.741, 4.098, 12.038], [4.741, 8.423, 7.691], [3.855, 9.931, 14.179], [9.55, 8.061, 13.321], [5.104, 2.772, 8.793], [4.116, 8.921, 10.991], [5.697, 9.625, 5.614], [1.774, 3.389, 8.147], [0.816, 5.719, 11.324], [5.662, 4.224, 6.679], [5.918, 7.356, 14.36], [3.788, 7.325, 8.447], [5.348, 9.685, 10.292], [4.222, 4.551, 23.227], [7.722, 9.804, 23.245], [5.971, 1.887, 22.13], [7.722, 0.772, 21.852], [4.184, 10.094, 18.02], [0.7, 7.636, 17.891], [5.973, 8.51, 23.614], [4.222, 3.298, 21.642], [7.725, 8.553, 21.66], [9.424, 7.343, 19.988], [6.12, 9.854, 19.664], [5.969, 5.699, 23.659], [5.968, 0.453, 23.666], [4.248, 2.126, 17.944], [5.946, 2.086, 20.01], [1.904, 1.864, 15.07], [4.248, 8.691, 19.487], [5.995, 6.033, 18.226], [8.029, 1.204, 14.586], [4.222, 0.771, 21.845], [9.459, 6.302, 17.81], [0.807, 3.367, 19.496], [4.221, 9.806, 23.242], [0.721, 0.772, 21.846], [0.721, 4.553, 23.232], [7.615, 3.339, 19.493], [4.224, 8.551, 21.658], [5.88, 0.782, 18.253], [7.72, 4.551, 23.23], [2.466, 7.434, 19.975], [2.471, 0.456, 23.663], [6.144, 5.392, 16.255], [6.896, 10.341, 16.914], [2.508, 4.614, 19.768], [2.473, 7.141, 22.139], [9.468, 3.259, 23.605], [9.458, 2.547, 19.953], [0.961, 2.219, 17.91], [4.203, 3.499, 19.485], [2.38, 6.102, 18.356], [9.474, 8.512, 23.615], [7.754, 8.652, 19.491], [2.252, 6.075, 16.338], [5.119, 3.518, 13.262], [7.722, 6.027, 21.847], [9.471, 1.89, 22.134], [5.976, 7.356, 19.97], [9.473, 7.142, 22.14], [2.473, 5.7, 23.66], [4.258, 7.327, 18.036], [9.392, 9.79, 19.01], [7.631, 7.464, 17.859], [2.52, 2.11, 20.001], [2.473, 3.26, 23.598], [0.717, 3.299, 21.648], [9.472, 0.455, 23.667], [2.472, 1.888, 22.128], [7.721, 3.3, 21.645], [3.066, 3.459, 15.313], [9.471, 5.7, 23.66], [0.723, 6.024, 21.846], [2.124, 9.934, 19.468], [0.722, 8.55, 21.658], [0.538, 8.733, 19.551], [0.721, 9.806, 23.241], [5.972, 7.142, 22.138], [5.97, 3.258, 23.599], [2.556, 0.926, 18.216], [8.077, 5.014, 18.515], [0.437, 5.073, 18.465], [4.223, 6.024, 21.841], [2.472, 8.512, 23.612], [3.924, 5.149, 15.77], [9.2, 0.837, 16.814], [7.357, 2.301, 17.798], [3.019, 10.003, 11.555], [2.209, 8.522, 15.46], [6.819, 2.99, 15.416], [3.564, 6.322, 14.05], [4.112, 4.876, 17.872], [0.826, 5.269, 14.407], [0.354, 3.084, 11.465], [5.492, 5.857, 12.182], [9.733, 1.475, 12.858], [7.543, 6.308, 14.926], [6.488, 9.761, 14.62], [5.902, 4.606, 19.656], [1.843, 0.353, 16.414], [9.283, 5.834, 15.92]]}, "structure_after_r2SCAN": {"cell_angstrom": [10.5, 10.5, 29.0], "elements": "Si O O O O O Si Si Si O O Si O O O O Si O Si O O Si Si O O O Si O O Si O O Si Si O Si O Si O O Si Si Si O O O O O Si O O O O O O O O O Si O O O Si O Si O Si O O O Si O Hf Hf Hf O O O O O O O O O O O O Hf Hf Hf O O Hf Hf Hf O Hf Hf O Hf Hf O O O O O Hf O O O Hf Hf O Hf O O O Hf O Hf O O O O O O O O Hf O O O O O O Hf Hf Hf O Hf O O O O Sc Sr O O Sr Sr O O Sr O O Sr Sc Sr O O O", "tags": "11100010111010010101100000010100011110001100100101010010101101101001010122221122211221111112112221212121112211112111221221111222221221212221112211111111111111111", "positions_angstrom": [[9.821, 6.439, 10.928], [9.024, 6.759, 12.309], [3.134, 1.631, 13.267], [1.648, 9.165, 5.711], [3.771, 7.743, 5.334], [7.476, 1.032, 5.974], [6.068, 4.549, 12.474], [8.667, 5.42, 8.388], [4.669, 6.968, 13.118], [9.128, 9.369, 12.171], [4.356, 2.212, 11.145], [5.131, 8.196, 6.12], [7.852, 9.521, 9.802], [7.151, 5.95, 8.268], [3.136, 3.356, 7.277], [4.648, 8.334, 12.241], [9.757, 3.975, 6.365], [7.267, 4.75, 13.497], [4.71, 3.02, 7.249], [6.758, 1.351, 10.268], [1.837, 4.283, 9.471], [0.182, 9.459, 6.327], [2.316, 7.725, 6.03], [6.136, 0.165, 7.997], [9.752, 8.157, 5.99], [8.655, 4.036, 7.554], [6.038, 0.501, 6.437], [1.026, 0.472, 13.387], [9.465, 2.635, 5.56], [1.253, 4.184, 11.002], [4.958, 1.707, 6.311], [1.26, 6.576, 5.611], [10.224, 6.617, 6.175], [2.573, 0.08, 13.021], [-0.372, 2.678, 14.6], [5.671, 2.571, 10.284], [9.975, 7.898, 10.183], [5.891, 5.716, 7.279], [1.317, 1.88, 8.578], [0.708, 3.971, 7.082], [6.509, 10.41, 9.536], [3.658, 2.905, 12.442], [0.189, 0.71, 8.737], [9.818, 6.382, 7.747], [8.193, 8.232, 14.378], [0.458, 9.828, 7.903], [9.933, 0.17, 5.612], [6.429, 3.765, 11.078], [9.016, 1.282, 6.328], [9.019, 5.412, 9.963], [6.062, 6.858, 6.105], [10.217, 0.154, 10.201], [9.345, 1.273, 7.948], [4.539, 5.926, 8.17], [3.506, 7.815, 9.954], [2.402, 7.455, 7.64], [0.314, 7.853, 13.836], [9.585, 5.311, 5.437], [9.296, 9.319, 10.545], [2.56, 3.988, 11.98], [4.741, 8.423, 7.691], [3.414, 9.762, 14.093], [9.354, 8.094, 13.278], [5.104, 2.772, 8.793], [3.992, 9.005, 10.948], [5.697, 9.625, 5.614], [1.774, 3.389, 8.147], [0.724, 5.725, 11.348], [5.662, 4.224, 6.679], [5.649, 7.38, 14.318], [3.788, 7.325, 8.447], [5.202, 9.8, 10.239], [3.898, 4.19, 22.705], [7.398, 9.442, 22.723], [5.647, 1.526, 21.608], [7.398, 0.41, 21.331], [3.934, 9.715, 17.408], [0.414, 7.267, 17.451], [5.649, 8.148, 23.092], [3.899, 2.937, 21.12], [7.401, 8.192, 21.138], [9.073, 7.009, 19.432], [5.655, 9.549, 19.349], [5.645, 5.337, 23.138], [5.644, 0.091, 23.144], [3.968, 1.745, 17.442], [5.621, 1.71, 19.501], [1.289, 1.856, 15.023], [3.889, 8.353, 18.997], [5.63, 5.666, 17.779], [7.718, 0.986, 14.408], [3.898, 0.41, 21.323], [9.195, 5.958, 17.488], [0.55, 2.972, 18.955], [3.897, 9.444, 22.72], [0.397, 0.411, 21.324], [0.397, 4.191, 22.711], [7.34, 2.916, 18.987], [3.9, 8.189, 21.137], [5.592, 0.42, 17.872], [7.396, 4.19, 22.709], [2.154, 7.041, 19.504], [2.147, 0.094, 23.141], [5.838, 5.117, 15.848], [6.878, 9.535, 17.119], [2.211, 4.2, 19.316], [2.149, 6.78, 21.618], [9.144, 2.898, 23.084], [9.205, 2.142, 19.391], [1.009, 2.171, 17.145], [3.904, 3.127, 18.975], [2.072, 5.712, 17.912], [9.15, 8.15, 23.094], [7.343, 8.425, 18.788], [2.011, 5.8, 15.933], [4.857, 3.677, 13.261], [7.398, 5.665, 21.325], [9.147, 1.528, 21.612], [5.7, 7.04, 19.415], [9.149, 6.781, 21.619], [2.149, 5.338, 23.138], [3.918, 6.98, 17.558], [9.146, 9.474, 18.616], [7.322, 6.983, 17.276], [2.175, 1.676, 19.464], [2.149, 2.898, 23.076], [0.393, 2.938, 21.126], [9.149, 0.093, 23.145], [2.148, 1.527, 21.607], [7.397, 2.938, 21.123], [2.425, 3.457, 14.852], [9.147, 5.338, 23.138], [0.399, 5.663, 21.324], [1.938, 9.497, 18.957], [0.398, 8.188, 21.137], [0.242, 8.379, 19.079], [0.398, 9.445, 22.719], [5.648, 6.78, 21.617], [5.646, 2.896, 23.078], [2.318, 0.517, 17.7], [7.85, 4.479, 17.905], [0.154, 4.701, 18.049], [3.899, 5.663, 21.32], [2.148, 8.15, 23.091], [3.691, 4.873, 15.282], [8.919, 0.08, 16.317], [7.103, 1.773, 17.353], [2.826, 10.014, 11.478], [2.143, 8.211, 15.362], [7.769, 3.208, 15.38], [3.353, 6.344, 13.772], [3.807, 4.515, 17.417], [0.555, 5.223, 14.046], [0.146, 3.135, 11.357], [5.376, 5.942, 12.058], [9.36, 1.482, 12.553], [7.266, 6.394, 14.938], [6.071, 9.762, 14.276], [5.634, 4.205, 19.156], [1.273, -0.046, 16.091], [9.048, 5.583, 15.56]]}, "run_times": ["melt and quench of 2 cells with the learned potential PET-MAD, 64 runs (161 atoms): 1,983 to 5,101 s each on 4 vCPUs (AMD EPYC, Intel Xeon).", "r²SCAN relaxation, 127 runs (161 atoms): 94 to 748 s each on 16 vCPUs (AMD EPYC, Intel Xeon).", "HSE06 single point, 4 runs (161 atoms): 388 to 964 s each on 16 vCPUs (AMD EPYC, Intel Xeon)."]}